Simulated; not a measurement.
{"formula": "CuMn2SnCl8", "space_group": "P2/m", "property": "band gap", "method": {"name": "HSE06, without phonons or spin–orbit coupling", "program": "dft", "known_error": "In our tests on 44 magnetic insulators of 3d metals, HSE06 missed the measured gap, mostly an edge of absorption, by 0.7 eV on average, and was usually too wide."}, "notes": ["The least direct gap is taken within one spin.", "HSE06's band edges were sought on its k-mesh, at points where the ground state's bands lie at or near their edges, and where its own levels pointed to a narrower gap. So a place that symmetry doesn't fix is usually taken from those bands, and is only rough.", "HSE06 can hold up moments and open a false gap in a compound that is really a metal, as many with one d electron or a mixed valence are.", "HSE06 with spin–orbit coupling isn't set up here for magnets.", "Spin–orbit coupling, which is left out, may change this gap.", "Coordinates of k are in the reciprocal axes of the conventional cell.", "The remaining notes are on the crystal's structure and ground state.", "r²SCAN binds monovalent Cu in halides too weakly against divalent Cu and the metal, by 0.3 to 0.5 eV for each Cu atom in our tests against measurement. So it makes the real CuCl, CuBr and CuI unstable, and halides with less Cu too stable.", "r²SCAN+U can choose the wrong magnetic order, or give one to a crystal that really has none."], "caution": "The crystal's structure or ground state is in some doubt; see the notes after the results.", "structure": {"cell": {"a": 5.986, "b": 7.634, "c": 6.314, "beta": 92.72}, "sites": [["Cu", "1a", 0, 0, 0], ["Mn", "2l", 0.5, 0.2347, 0.5], ["Sn", "1b", 0, 0.5, 0], ["Cl", "2m", 0.2738, 0, 0.6587], ["Cl", "2n", 0.2916, 0.5, 0.6528], ["Cl", "4o", 0.2307, 0.2152, 0.1649]], "relaxed_in": "r²SCAN+U (U = 1.7 eV on Mn)", "starting_structure": "a calculated one from the Alexandria database"}, "values": {"band_gap_eV": 0.73, "gap_type": "indirect, but nearly direct", "valence_top_at": "near k = (0.23, 0.5, −0.28)", "conduction_bottom_at": "zone-boundary point k = (0, 0.5, 0)", "least_direct_gap_eV": 0.76, "least_direct_gap_at": "near k = (0.24, 0.5, −0.26)", "band_gap_with_spin_orbit_eV": null, "sizes_of_the_largest_moments_within_atomic_spheres_μB": {"Mn": 4.47, "Cu": 0.66}}, "ground_state": {"method": "r²SCAN+U", "program": "dft", "energy_above_hull_meV_per_atom": 78, "band_gap_eV": 0.0, "band_gap_with_spin_orbit_eV": 0.0, "magnetic_order": "ferrimagnetic", "kind_of_order_is_decided_in_this_method": false}, "notes_on_the_results": {"notes": ["Both edges belong to the majority spin.", "The structure was relaxed as a metal's, since r²SCAN+U leaves it no gap.", "The remaining notes are on the crystal's structure and ground state.", "The magnetic order is undecided, since the lowest states are too close to rank with confidence.", "The ground state's Fermi level lies about 0.3 eV below a gap of about 2.9 eV, with 1 hole between them for every 12 atoms.", "The crystal comes out as a metal with its U, which suits insulators: a U favours moments, and an order of charges or orbitals that would open a gap can be missed."]}, "run_times": {"this_property": ["HSE06 single point with band energies, 5 runs (12 atoms, 60 k-points, spin-polarised): from 38 s (bands at 9 k-points) to 1.8 min (bands at 10 k-points) on 16 vCPUs, summing to 5.8 min.", "HSE06 single point with band energies (12 atoms, 60 k-points, bands at 9 k-points, spin-polarised): 52 s on 32 vCPUs (Intel Xeon).", "PBEsol+U single point, 2 runs (12 atoms, 8 k-points, spin-polarised): 8 to 16 s each on 4 vCPUs (Intel Xeon).", "PBEsol+U search for the lowest filling of the orbitals (12 atoms, 8 k-points, spin-polarised, light settings): 52 s on 4 vCPUs (Intel Xeon).", "Together these used 2.1 vCPU-hours."]}}